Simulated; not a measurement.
{"formula": "Sr3Ga2HfO8", "space_group": "P-3m1", "property": "electric field gradients and quadrupole couplings", "method": {"name": "r²SCAN", "program": "dft", "known_error": "In our tests on 74 crystals, 83 quadrupole couplings of various elements lay typically 10% from the measured ones, and within 25% four times in five, though small ones can be far off."}, "notes": ["The gradients are for atoms at rest. Vzz is the tensor's principal value of largest size. A coupling is the size of eQVzz/h, for the isotope's tabulated quadrupole moment Q (Stone, IAEA, INDC(NDS)-0833, 2021). A site's number counts its element's sites in the structure's order.", "Spin–orbit coupling is left out, which can move the gradients at and beside Hf. In our tests it moved some heavy elements' by next to nothing, and Bi's in Bi₂Se₃ by over half.", "The remaining notes are on the crystal's structure and ground state.", "The gap in r²SCAN is typically 20 to 30% too narrow, by our tests."], "values": {"sites": {"Sr1": {"Vzz_1e21_V_per_m2": -5.42, "asymmetry": 0.0, "isotope": "87Sr", "quadrupole_coupling_size_MHz": 40.0, "highest_NQR_line_MHz": 6.67}, "Sr2": {"Vzz_1e21_V_per_m2": -9.87, "asymmetry": 0.0, "isotope": "87Sr", "quadrupole_coupling_size_MHz": 72.8, "highest_NQR_line_MHz": 12.1}, "Ga": {"Vzz_1e21_V_per_m2": -10.9, "asymmetry": 0.0, "Vzz_axis": "along c (towards a neighbouring O)", "isotope": "69Ga", "quadrupole_coupling_size_MHz": 45.1, "highest_NQR_line_MHz": 22.5}, "Hf": {"Vzz_1e21_V_per_m2": -8.83, "asymmetry": 0.0, "isotope": "177Hf", "quadrupole_coupling_size_MHz": 720, "highest_NQR_line_MHz": 154}, "O1": {"Vzz_1e21_V_per_m2": 5.42, "asymmetry": 0.0, "isotope": "17O", "quadrupole_coupling_size_MHz": 3.36, "highest_NQR_line_MHz": 1.01}, "O2": {"Vzz_1e21_V_per_m2": 4.0, "asymmetry": 0.06, "isotope": "17O", "quadrupole_coupling_size_MHz": 2.48, "highest_NQR_line_MHz": 0.743}}}, "structure": {"cell": {"a": 5.688, "c": 7.153}, "sites": [["Sr", "1a", 0, 0, 0], ["Sr", "2d", "1/3", "2/3", 0.3548], ["Ga", "2d", "1/3", "2/3", 0.7958], ["Hf", "1b", 0, 0, 0.5], ["O", "2d", "1/3", "2/3", 0.0409], ["O", "6i", 0.1667, 0.8333, 0.6732]], "relaxed_in": "r²SCAN", "starting_structure": "a calculated one from the Alexandria database"}, "ground_state": {"method": "r²SCAN", "program": "dft", "energy_above_hull_meV_per_atom": 79, "magnetic_order": "none"}, "notes_on_the_results": {"notes": ["By Löwdin's projections, Ga's p orbital along the axis of Vzz holds 0.48 electrons, and the two across it 0.44 each on average. These counts move charge from anions to cations, so they compare only between sites with like neighbours, and to about 0.03 electron. In our tests an imbalance of under 0.2 electron followed the gradient poorly."]}, "run_times": {"this_property": ["r²SCAN single point with electric field gradients (14 atoms, 243 k-points): 14 s on 4 vCPUs (AMD EPYC).", "r²SCAN single point (14 atoms, 243 k-points): 17 s on 4 vCPUs (AMD EPYC).", "Together these used 2.1 vCPU-minutes."]}}